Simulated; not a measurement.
{"material": "β-Al₀.₇₅Ga₁.₂₅O₃/β-Al₀.₂₅Ga₁.₇₅O₃ on β-Ga₂O₃(010)", "family": "junctions of β-Ga₂O₃'s alloys", "design": {"substrate": "beta-Ga2O3", "face": "010", "first": "beta-Al0.75Ga1.25O3", "second": "beta-Al0.25Ga1.75O3"}, "junction": "β-Al₀.₇₅Ga₁.₂₅O₃/β-Al₀.₂₅Ga₁.₇₅O₃ on β-Ga₂O₃(010)", "structure": "β-gallia", "substrate": "β-Ga₂O₃", "face": "(010)", "method": {"program": "dft", "version": "0.2.0 for most permittivities and relaxations of superlattices", "settings": "PAW at 520 eV. Each layer is relaxed in r²SCAN as a strained bulk crystal. Its band edges are those of a dielectric-dependent hybrid, which is PBE0 with its share of exact exchange set once to the inverse of the layer's electronic permittivity in r²SCAN. r²SCAN adds the shifts from a finer k-mesh and from spin–orbit coupling. The potentials at the atoms of an r²SCAN superlattice line up the two layers, whose middles are held while the interfaces relax, and the barriers are the mean of its two interfaces'."}, "check_against_measurements": {"summary": "The barrier for electrons was compared with 10 measured junctions of β-(Al,Ga)₂O₃ on β-Ga₂O₃ (Bhuiyan et al., 2020, 2021 and 2023; Wakabayashi et al., 2018), each a valence offset from photoemission plus measured gaps, with up to 52% Al, which was rounded to eighths. Its mean error was 0.07 eV in a value and 0.12 eV in a change between two junctions, but nine of the ten come from one laboratory and are uncertain by 0.15 to 0.2 eV, and four are on (100), which isn't offered here since its calculated value depends by up to 0.2 eV on where the alloy's cell is cut. The barrier for holes, on which the type of alignment rests, failed its check, and the face's effect, alloys with In or more Al, other substrates and the gaps are unchecked.", "properties": {"barrier for electrons": {"bar": "met", "least_change_taken_as_resolved": "0.2 eV"}}, "failed": {"barrier for holes": "an error in a change of 0.133 eV, against a bar of 0.06 and 0.125 for predicting no change"}}, "warnings": "An alloy is one small ordered cell, the interfaces are undoped, and the atoms don't vibrate. Whether a layer could be grown, or would relax its strain, separate or take another structure, is untested.", "definitions": "The barrier for electrons is the second layer's conduction edge less the first's, and that for holes is the first's valence edge less the second's. Of the four methods, the last is the result, and the only one that the check against measurements speaks of. The substrate only sets the lattice in the plane. Strain is positive under tension, against a lattice that in an alloy is interpolated linearly between calculated ones.", "barriers_from_the_first_layer_into_the_second_eV": {"r²SCAN": {"electrons": -0.48, "holes": 0.129}, "HSE06": {"electrons": -0.458, "holes": 0.099}, "dielectric-dependent hybrid": {"electrons": -0.523, "holes": -0.018}, "that hybrid with spin–orbit coupling": {"electrons": -0.523, "holes": -0.018}}, "calculated_alignment": "between straddling and staggered, as one barrier is under 0.1 eV", "layers": [{"material": "β-Al₀.₇₅Ga₁.₂₅O₃", "is_an_ordered_model_of_an_alloy": true, "strains_along_the_cell_vectors_in_the_plane_percent": [1.24, 1.39], "principal_strains_in_the_plane_percent": [1.22, 1.45], "strain_along_the_growth_percent": -1.25, "mean_bonds_A": {"Al–O": 1.943, "Ga–O": 1.996, "Ga–O in tetrahedra": 1.851}, "electronic_permittivity_r2scan": 3.47, "share_of_exact_exchange": 0.288, "orbitals_of_the_edges_r2scan": {"valence": {"O 2p": 0.985, "Ga 4p": 0.005}, "conduction": {"O 2s": 0.302, "O 2p": 0.054, "Al 3s": 0.13, "Ga 4s": 0.495, "Ga 4p": 0.018}}, "gap_eV": {"r²SCAN": 3.505, "HSE06": 4.651, "dielectric-dependent hybrid": 5.781, "that hybrid with spin–orbit coupling": 5.781}, "structure_before_relaxing_A": {"symbols": ["O", "O", "O", "O", "O", "O", "O", "O", "O", "O", "O", "O", "Al", "Al", "Al", "Ga", "Ga", "Ga", "Ga", "Ga"], "cell": [[5.809, 0.0, 0.0], [-2.925066, 11.899769, 0.0], [0.0, 0.0, 2.967325]], "positions": [[0.156354, 1.963462, 0.0], [2.764431, 2.05866, 0.0], [0.04208, 5.902285, 0.0], [2.841854, 5.997484, 0.0], [0.119503, 9.841109, 0.0], [2.72758, 9.936307, 0.0], [4.304387, 0.047599, 1.483662], [1.582036, 3.891225, 1.483662], [4.190113, 3.986423, 1.483662], [-1.306179, 7.913346, 1.483662], [1.301898, 8.008545, 1.483662], [-1.420453, 11.85217, 1.483662], [2.990452, 4.045922, 0.0], [-0.106518, 7.853848, 0.0], [1.356015, 1.903963, 1.483662], [1.527919, 9.995806, 1.483662], [4.354899, 1.070979, 0.0], [-1.470965, 10.82879, 0.0], [-0.008432, 4.878905, 1.483662], [2.892366, 7.020864, 1.483662]]}, "structure_after_relaxing_A": {"symbols": ["O", "O", "O", "O", "O", "O", "O", "O", "O", "O", "O", "O", "Al", "Al", "Al", "Ga", "Ga", "Ga", "Ga", "Ga"], "cell": [[5.809, 0.0, 0.0], [-2.925066, 11.899769, 0.0], [0.0, 0.0, 2.95376]], "positions": [[0.21836, 1.962715, 0.0], [2.754704, 2.111545, -0.0], [0.033759, 5.935364, -0.0], [2.833933, 5.91884, 0.0], [0.085036, 9.783703, 0.0], [2.744145, 9.946777, -0.0], [4.305986, 0.058262, 1.47688], [1.589529, 3.864084, 1.47688], [4.138182, 4.002829, 1.47688], [-1.268801, 7.844284, 1.47688], [1.271935, 7.977441, 1.47688], [-1.406892, 11.941722, 1.47688], [2.953981, 4.054633, -0.0], [-0.094406, 7.811038, 0.0], [1.396392, 1.922382, 1.47688], [1.501408, 10.006443, 1.47688], [4.375224, 1.144055, -0.0], [-1.46109, 10.853336, -0.0], [-0.026263, 4.848927, 1.47688], [2.89422, 7.009311, 1.47688]]}}, {"material": "β-Al₀.₂₅Ga₁.₇₅O₃", "is_an_ordered_model_of_an_alloy": true, "strains_along_the_cell_vectors_in_the_plane_percent": [0.41, 0.46], "principal_strains_in_the_plane_percent": [0.41, 0.48], "strain_along_the_growth_percent": -0.43, "mean_bonds_A": {"Al–O": 1.945, "Ga–O": 1.997, "Ga–O in tetrahedra": 1.846}, "electronic_permittivity_r2scan": 3.67, "share_of_exact_exchange": 0.272, "orbitals_of_the_edges_r2scan": {"valence": {"O 2p": 0.985, "Ga 4p": 0.006, "Ga 3d": 0.006}, "conduction": {"O 2s": 0.312, "O 2p": 0.026, "Al 3s": 0.039, "Ga 4s": 0.607, "Ga 4p": 0.015}}, "gap_eV": {"r²SCAN": 3.154, "HSE06": 4.292, "dielectric-dependent hybrid": 5.239, "that hybrid with spin–orbit coupling": 5.24}, "structure_before_relaxing_A": {"symbols": ["O", "O", "O", "O", "O", "O", "O", "O", "O", "O", "O", "O", "Al", "Ga", "Ga", "Ga", "Ga", "Ga", "Ga", "Ga"], "cell": [[5.809, 0.0, 0.0], [-2.925066, 11.899769, 0.0], [0.0, 0.0, 3.014985]], "positions": [[0.156354, 1.963462, 0.0], [2.764431, 2.05866, 0.0], [0.04208, 5.902285, 0.0], [2.841854, 5.997484, 0.0], [0.119503, 9.841109, 0.0], [2.72758, 9.936307, 0.0], [4.304387, 0.047599, 1.507493], [1.582036, 3.891225, 1.507493], [4.190113, 3.986423, 1.507493], [-1.306179, 7.913346, 1.507493], [1.301898, 8.008545, 1.507493], [-1.420453, 11.85217, 1.507493], [2.990452, 4.045922, 0.0], [-0.106518, 7.853848, 0.0], [1.356015, 1.903963, 1.507493], [1.527919, 9.995806, 1.507493], [4.354899, 1.070979, 0.0], [-1.470965, 10.82879, 0.0], [-0.008432, 4.878905, 1.507493], [2.892366, 7.020864, 1.507493]]}, "structure_after_relaxing_A": {"symbols": ["O", "O", "O", "O", "O", "O", "O", "O", "O", "O", "O", "O", "Al", "Ga", "Ga", "Ga", "Ga", "Ga", "Ga", "Ga"], "cell": [[5.809, 0.0, 0.0], [-2.925066, 11.899769, 0.0], [0.0, 0.0, 3.009877]], "positions": [[0.160487, 1.993425, 0.0], [2.79136, 2.129432, 0.0], [0.03143, 5.880489, 0.0], [2.842587, 5.92308, 0.0], [0.115785, 9.829417, 0.0], [2.735962, 9.956781, 0.0], [4.311138, 0.058715, 1.504938], [1.615019, 3.909708, 1.504938], [4.132336, 4.01775, 1.504938], [-1.324289, 7.877501, 1.504938], [1.308981, 7.993755, 1.504938], [-1.411767, 11.883042, 1.504938], [2.973799, 4.062206, 0.0], [-0.103024, 7.811971, 0.0], [1.385064, 1.917858, 1.504938], [1.520453, 10.008525, 1.504938], [4.359147, 1.108296, 0.0], [-1.46156, 10.830242, 0.0], [-0.025392, 4.829126, 1.504938], [2.881826, 6.976373, 1.504938]]}}], "superlattice": {"thicknesses_A": {"β-Al₀.₂₅Ga₁.₇₅O₃": 10.5, "β-Al₀.₇₅Ga₁.₂₅O₃": 10.3}, "atoms_held": [2, 5, 9, 12, 16, 19, 22, 25, 29, 32, 36, 39, 44, 47, 50, 53, 58, 61, 64, 67, 71, 74, 78, 81, 85, 88, 93, 96, 100, 103, 107, 110, 113, 116, 121, 124, 127, 130, 135, 138], "structure_before_relaxing_A": {"symbols": ["O", "O", "O", "O", "O", "O", "O", "O", "O", "O", "O", "O", "O", "O", "O", "O", "O", "O", "O", "O", "O", "O", "O", "O", "O", "O", "O", "O", "O", "O", "O", "O", "O", "O", "O", "O", "O", "O", "O", "O", "O", "O", "Al", "Al", "Al", "Al", "Ga", "Ga", "Ga", "Ga", "Ga", "Ga", "Ga", "Ga", "Ga", "Ga", "Ga", "Ga", "Ga", "Ga", "Ga", "Ga", "Ga", "Ga", "Ga", "Ga", "Ga", "Ga", "Ga", "Ga", "O", "O", "O", "O", "O", "O", "O", "O", "O", "O", "O", "O", "O", "O", "O", "O", "O", "O", "O", "O", "O", "O", "O", "O", "O", "O", "O", "O", "O", "O", "O", "O", "O", "O", "O", "O", "O", "O", "O", "O", "O", "O", "Al", "Al", "Al", "Al", "Al", "Al", "Al", "Al", "Al", "Al", "Al", "Ga", "Ga", "Ga", "Ga", "Ga", "Ga", "Ga", "Ga", "Ga", "Ga", "Ga", "Ga", "Ga", "Ga", "Ga", "Ga", "Ga"], "cell": [[5.809, 0.0, 0.0], [-2.925066, 11.899769, 0.0], [0.0, 0.0, 20.87273]], "positions": [[0.160487, 1.993425, 0.0], [0.160487, 1.993425, 3.009877], [0.160487, 1.993425, 6.019754], [0.160487, 1.993425, 9.029631], [2.79136, 2.129432, 3.009877], [2.79136, 2.129432, 6.019754], [2.79136, 2.129432, 9.029631], [0.03143, 5.880489, 0.0], [0.03143, 5.880489, 3.009877], [0.03143, 5.880489, 6.019754], [0.03143, 5.880489, 9.029631], [2.842587, 5.92308, 3.009877], [2.842587, 5.92308, 6.019754], [2.842587, 5.92308, 9.029631], [0.115785, 9.829417, 0.0], [0.115785, 9.829417, 3.009877], [0.115785, 9.829417, 6.019754], [0.115785, 9.829417, 9.029631], [2.735962, 9.956781, 3.009877], [2.735962, 9.956781, 6.019754], [2.735962, 9.956781, 9.029631], [4.311138, 0.058715, 1.504938], [4.311138, 0.058715, 4.514815], [4.311138, 0.058715, 7.524692], [1.615019, 3.909708, 1.504938], [1.615019, 3.909708, 4.514815], [1.615019, 3.909708, 7.524692], [1.615019, 3.909708, 10.534569], [4.132336, 4.01775, 1.504938], [4.132336, 4.01775, 4.514815], [4.132336, 4.01775, 7.524692], [-1.324289, 7.877501, 1.504938], [-1.324289, 7.877501, 4.514815], [-1.324289, 7.877501, 7.524692], [-1.324289, 7.877501, 10.534569], [1.308981, 7.993755, 1.504938], [1.308981, 7.993755, 4.514815], [1.308981, 7.993755, 7.524692], [-1.411767, 11.883042, 1.504938], [-1.411767, 11.883042, 4.514815], [-1.411767, 11.883042, 7.524692], [-1.411767, 11.883042, 10.534569], [2.973799, 4.062206, 0.0], [2.973799, 4.062206, 3.009877], [2.973799, 4.062206, 6.019754], [2.973799, 4.062206, 9.029631], [-0.103024, 7.811971, 3.009877], [-0.103024, 7.811971, 6.019754], [-0.103024, 7.811971, 9.029631], [1.385064, 1.917858, 1.504938], [1.385064, 1.917858, 4.514815], [1.385064, 1.917858, 7.524692], [1.520453, 10.008525, 1.504938], [1.520453, 10.008525, 4.514815], [1.520453, 10.008525, 7.524692], [1.520453, 10.008525, 10.534569], [4.359147, 1.108296, 0.0], [4.359147, 1.108296, 3.009877], [4.359147, 1.108296, 6.019754], [4.359147, 1.108296, 9.029631], [-1.46156, 10.830242, 3.009877], [-1.46156, 10.830242, 6.019754], [-1.46156, 10.830242, 9.029631], [-0.025392, 4.829126, 1.504938], [-0.025392, 4.829126, 4.514815], [-0.025392, 4.829126, 7.524692], [2.881826, 6.976373, 1.504938], [2.881826, 6.976373, 4.514815], [2.881826, 6.976373, 7.524692], [2.881826, 6.976373, 10.534569], [0.21836, 1.962715, 12.01145], [0.21836, 1.962715, 14.96521], [0.21836, 1.962715, 17.91897], [2.754704, 2.111545, 12.01145], [2.754704, 2.111545, 14.96521], [2.754704, 2.111545, 17.91897], [2.754704, 2.111545, 0.0], [0.033759, 5.935364, 12.01145], [0.033759, 5.935364, 14.96521], [0.033759, 5.935364, 17.91897], [2.833933, 5.91884, 12.01145], [2.833933, 5.91884, 14.96521], [2.833933, 5.91884, 17.91897], [2.833933, 5.91884, 0.0], [0.085036, 9.783703, 12.01145], [0.085036, 9.783703, 14.96521], [0.085036, 9.783703, 17.91897], [2.744145, 9.946777, 12.01145], [2.744145, 9.946777, 14.96521], [2.744145, 9.946777, 17.91897], [2.744145, 9.946777, 0.0], [4.305986, 0.058262, 10.53457], [4.305986, 0.058262, 13.488329], [4.305986, 0.058262, 16.44209], [4.305986, 0.058262, 19.39585], [1.589529, 3.864084, 13.488329], [1.589529, 3.864084, 16.44209], [1.589529, 3.864084, 19.39585], [4.138182, 4.002829, 10.53457], [4.138182, 4.002829, 13.488329], [4.138182, 4.002829, 16.44209], [4.138182, 4.002829, 19.39585], [-1.268801, 7.844284, 13.488329], [-1.268801, 7.844284, 16.44209], [-1.268801, 7.844284, 19.39585], [1.271935, 7.977441, 10.53457], [1.271935, 7.977441, 13.488329], [1.271935, 7.977441, 16.44209], [1.271935, 7.977441, 19.39585], [1.518174, 0.041953, 13.488329], [1.518174, 0.041953, 16.44209], [1.518174, 0.041953, 19.39585], [2.953981, 4.054633, 12.01145], [2.953981, 4.054633, 14.96521], [2.953981, 4.054633, 17.91897], [-0.094406, 7.811038, 12.01145], [-0.094406, 7.811038, 14.96521], [-0.094406, 7.811038, 17.91897], [-0.094406, 7.811038, 0.0], [1.396392, 1.922382, 10.53457], [1.396392, 1.922382, 13.488329], [1.396392, 1.922382, 16.44209], [1.396392, 1.922382, 19.39585], [1.501408, 10.006443, 13.488329], [1.501408, 10.006443, 16.44209], [1.501408, 10.006443, 19.39585], [4.375224, 1.144055, 12.01145], [4.375224, 1.144055, 14.96521], [4.375224, 1.144055, 17.91897], [-1.46109, 10.853336, 12.01145], [-1.46109, 10.853336, 14.96521], [-1.46109, 10.853336, 17.91897], [-1.46109, 10.853336, 0.0], [-0.026263, 4.848927, 10.53457], [-0.026263, 4.848927, 13.488329], [-0.026263, 4.848927, 16.44209], [-0.026263, 4.848927, 19.39585], [2.89422, 7.009311, 13.488329], [2.89422, 7.009311, 16.44209], [2.89422, 7.009311, 19.39585]]}, "structure_after_relaxing_A": {"symbols": ["O", "O", "O", "O", "O", "O", "O", "O", "O", "O", "O", "O", "O", "O", "O", "O", "O", "O", "O", "O", "O", "O", "O", "O", "O", "O", "O", "O", "O", "O", "O", "O", "O", "O", "O", "O", "O", "O", "O", "O", "O", "O", "Al", "Al", "Al", "Al", "Ga", "Ga", "Ga", "Ga", "Ga", "Ga", "Ga", "Ga", "Ga", "Ga", "Ga", "Ga", "Ga", "Ga", "Ga", "Ga", "Ga", "Ga", "Ga", "Ga", "Ga", "Ga", "Ga", "Ga", "O", "O", "O", "O", "O", "O", "O", "O", "O", "O", "O", "O", "O", "O", "O", "O", "O", "O", "O", "O", "O", "O", "O", "O", "O", "O", "O", "O", "O", "O", "O", "O", "O", "O", "O", "O", "O", "O", "O", "O", "O", "O", "Al", "Al", "Al", "Al", "Al", "Al", "Al", "Al", "Al", "Al", "Al", "Ga", "Ga", "Ga", "Ga", "Ga", "Ga", "Ga", "Ga", "Ga", "Ga", "Ga", "Ga", "Ga", "Ga", "Ga", "Ga", "Ga"], "cell": [[5.809, 0.0, 0.0], [-2.925066, 11.899769, 0.0], [0.0, 0.0, 20.87273]], "positions": [[0.189761, 1.973567, -0.041572], [0.159815, 1.993285, 3.006496], [0.160487, 1.993425, 6.019754], [0.192573, 1.975994, 9.082877], [2.789731, 2.132781, 3.006603], [2.79136, 2.129432, 6.019754], [2.77531, 2.121789, 9.070586], [0.035689, 5.934012, 0.021042], [0.033055, 5.88621, 3.016702], [0.03143, 5.880489, 6.019754], [0.032308, 5.880994, 9.018727], [2.849266, 5.932027, 3.004659], [2.842587, 5.92308, 6.019754], [2.839399, 5.924488, 9.028046], [0.090638, 9.780946, 0.011584], [0.112849, 9.824243, 3.008384], [0.115785, 9.829417, 6.019754], [0.110587, 9.833588, 9.027487], [2.735311, 9.943684, 3.009414], [2.735962, 9.956781, 6.019754], [2.744038, 9.954961, 9.026051], [4.310612, 0.061141, 1.507896], [4.311138, 0.058715, 4.514815], [4.319132, 0.068093, 7.529473], [1.61014, 3.911571, 1.506353], [1.615019, 3.909708, 4.514815], [1.61241, 3.904642, 7.527321], [1.592646, 3.863138, 10.52422], [4.138939, 4.014351, 1.507084], [4.132336, 4.01775, 4.514815], [4.131092, 4.006294, 7.526469], [-1.291877, 7.85803, 1.451275], [-1.324289, 7.877501, 4.514815], [-1.324903, 7.876813, 7.528803], [-1.296125, 7.857069, 10.576552], [1.293633, 7.987066, 1.461727], [1.308981, 7.993755, 4.514815], [1.307712, 7.998025, 7.529266], [-1.410739, 11.882647, 1.516529], [-1.411767, 11.883042, 4.514815], [-1.410873, 11.888932, 7.517292], [-1.406132, 11.939773, 10.51273], [2.966472, 4.060799, 0.014141], [2.974082, 4.064852, 3.009309], [2.973799, 4.062206, 6.019754], [2.964565, 4.057274, 9.027407], [-0.110028, 7.812429, 2.995678], [-0.103024, 7.811971, 6.019754], [-0.110096, 7.813569, 9.041966], [1.378072, 1.918595, 1.493632], [1.385064, 1.917858, 4.514815], [1.378084, 1.918107, 7.538141], [1.51211, 10.005445, 1.508814], [1.520453, 10.008525, 4.514815], [1.521408, 10.011521, 7.524963], [1.513589, 10.009206, 10.518856], [4.366748, 1.12501, 0.010479], [4.356268, 1.111947, 3.01215], [4.359147, 1.108296, 6.019754], [4.368096, 1.126168, 9.031579], [-1.466167, 10.827813, 3.014389], [-1.46156, 10.830242, 6.019754], [-1.4615, 10.852581, 9.030569], [-0.02551, 4.84994, 1.504478], [-0.025392, 4.829126, 4.514815], [-0.02951, 4.827384, 7.520554], [2.889855, 6.993415, 1.501681], [2.881826, 6.976373, 4.514815], [2.878824, 6.978987, 7.523487], [2.887582, 6.992159, 10.525467], [0.223236, 1.956738, 12.008455], [0.21836, 1.962715, 14.96521], [0.220467, 1.955245, 17.915687], [2.758288, 2.108941, 12.005392], [2.754704, 2.111545, 14.96521], [2.757088, 2.111836, 17.919392], [2.773813, 2.122117, -0.028323], [0.035298, 5.932031, 11.997856], [0.033759, 5.935364, 14.96521], [0.036641, 5.934527, 17.922652], [2.827948, 5.912616, 12.008107], [2.833933, 5.91884, 14.96521], [2.83231, 5.923112, 17.922264], [2.835893, 5.919792, 0.013002], [0.087361, 9.787337, 12.007817], [0.085036, 9.783703, 14.96521], [0.084106, 9.781169, 17.922904], [2.744006, 9.963226, 12.004892], [2.744145, 9.946777, 14.96521], [2.743028, 9.949628, 17.924356], [2.735304, 9.956594, 0.01484], [4.306357, 0.056586, 10.520303], [4.305323, 0.062291, 13.484396], [4.305986, 0.058262, 16.44209], [4.29905, 0.050174, 19.399522], [1.589075, 3.861337, 13.483943], [1.589529, 3.864084, 16.44209], [1.590892, 3.867632, 19.39882], [4.130655, 4.014672, 10.52084], [4.1381, 4.004919, 13.483399], [4.138182, 4.002829, 16.44209], [4.138315, 4.019263, 19.401903], [-1.267532, 7.838482, 13.492245], [-1.268801, 7.844284, 16.44209], [-1.263859, 7.839577, 19.397826], [1.291022, 7.987978, 10.565649], [1.273661, 7.977543, 13.489304], [1.271935, 7.977441, 16.44209], [1.275361, 7.974057, 19.399754], [1.521647, 0.040969, 13.484382], [1.518174, 0.041953, 16.44209], [1.519745, 0.037445, 19.410647], [2.953339, 4.052195, 12.002524], [2.953981, 4.054633, 14.96521], [2.955136, 4.059109, 17.923977], [-0.088491, 7.813037, 12.023041], [-0.094406, 7.811038, 14.96521], [-0.093196, 7.80944, 17.916926], [-0.087206, 7.810197, -0.003182], [1.402318, 1.923006, 10.536079], [1.397373, 1.920952, 13.48949], [1.396392, 1.922382, 16.44209], [1.402178, 1.924584, 19.385879], [1.502378, 10.01037, 13.483035], [1.501408, 10.006443, 16.44209], [1.50061, 10.002656, 19.404832], [4.379394, 1.139223, 12.000669], [4.375224, 1.144055, 14.96521], [4.376372, 1.139447, 17.923659], [-1.455352, 10.858493, 12.000179], [-1.46109, 10.853336, 14.96521], [-1.460395, 10.855962, 17.924836], [-1.45945, 10.835412, 0.010829], [-0.025467, 4.834056, 10.523125], [-0.025222, 4.851537, 13.482629], [-0.026263, 4.848927, 16.44209], [-0.021162, 4.853868, 19.406963], [2.894908, 7.00548, 13.484406], [2.89422, 7.009311, 16.44209], [2.898722, 7.005882, 19.405003]]}}, "run_times": ["r²SCAN relaxation of a strained layer in the DFT code, 2 runs (20 atoms): 41 to 64 s each on 16 vCPUs (AMD EPYC).", "r²SCAN bands and permittivity of a strained layer in the DFT code, 2 runs (20 atoms): 255 to 416 s each on 16 vCPUs (AMD EPYC).", "r²SCAN, HSE06, dielectric-dependent hybrid and spin–orbit levels of a strained layer in the DFT code, 2 runs (20 atoms): 111 to 196 s each on 16 vCPUs (Intel Xeon).", "r²SCAN relaxation of the superlattice (140 atoms): 117 s on 16 vCPUs (AMD EPYC)."]}